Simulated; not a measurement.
{"formula": "MgCrRh4Ga2", "space_group": "P4/mmm", "property": "magnetic moments under pressure", "method": {"name": "r²SCAN, from cells of slightly less and more volume with the shape and atoms relaxed, at 0 K", "program": "dft", "known_error": "In our tests of r²SCAN on three strongly magnetic metals, the net moment's fall with pressure was within 12% of the measured one in two of them, but three times too small in YFe₂, and in 29 crystals whose d ln m/d ln V was 1 or more, another meta-GGA found no magnetic order in half, and typically differed by a factor of two in the rest."}, "notes": ["The remaining notes are on the crystal's structure and ground state.", "r²SCAN can give a metal moments that are too large, or that the real one lacks, and can choose the wrong order."], "structure": {"cell": {"a": 4.263, "c": 6.03}, "sites": [["Mg", "1a", 0, 0, 0], ["Cr", "1d", 0.5, 0.5, 0.5], ["Rh", "4i", 0, 0.5, 0.2559], ["Ga", "1b", 0, 0, 0.5], ["Ga", "1c", 0.5, 0.5, 0]], "relaxed_in": "r²SCAN", "starting_structure": "a calculated one from the Open Quantum Materials Database"}, "values": {"log_moment_slope_with_log_volume": 0.96, "hydrostatic_bulk_modulus_GPa": 190}, "ground_state": {"method": "r²SCAN", "program": "dft", "energy_above_hull_meV_per_atom": 0, "magnetic_order": "antiferromagnetic"}, "notes_on_the_results": {"notes": ["With 2% less and more volume (steps of 0.02 in ln V), and the shape and atoms relaxed, in the same magnetic order, the pressure changes by +3.99 and −3.61 GPa, which is a bulk modulus of 190 GPa. Each 1% of volume changes a by 0.33% and c by 0.34%.", "The integral of the spin density's size, which is 0.42 μB per atom, changes by −1.91% when squeezed and by +1.92% when stretched, so d ln m/d ln V is 0.96."]}, "run_times": {"this_property": ["r²SCAN relaxation in a fixed cell, 8 runs (16 atoms, 384 k-points, spin-polarised): from 31 s (2 steps) to 58 s (3 steps) on 16 vCPUs (AMD EPYC), summing to 5.8 min."]}}